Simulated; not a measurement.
{"formula": "Bi2Sn2O7", "space_group": "Fd-3m", "property": "Seebeck coefficient against doping and temperature", "of": {"carriers": "electrons"}, "method": {"name": "Boltzmann equation at a constant relaxation time, on HSE06's bands with spin–orbit coupling, as our own script fitted them to its levels and r²SCAN's", "program": "The DFT code and BoltzTraP2 26.3.1"}, "notes": ["BoltzTraP2 interpolated the bands from 49 k-points that symmetry leaves distinct, and misses further points near the edges by about 1 meV.", "Each mass is that of one parabolic band with as many electrons and the same conductivity or Seebeck coefficient.", "While one sign of carrier conducts, the coefficient depends on how the relaxation time changes with energy, and not on its length. The second set of values has scattering in proportion to the density of states, which in doped crystals missed measurements by more, nearly always falling short, and sometimes had the wrong sign.", "Doping only moves the Fermi level in the static crystal's bands, which is crude at 10²¹ per cm³. Phonon drag and polarons are left out, and whether the crystal can be so doped or so heated isn't calculated.", "The remaining notes are on the crystal's structure and ground state.", "A real form can lie above another if it is made at high pressure or temperature. DFT can also misrank two forms, as r²SCAN puts rutile above anatase, and hcp Co above bcc.", "With spin–orbit coupling a gap in r²SCAN is usually too narrow, so it needn't be nearer the real one than the gap without."], "caution": "Some of these results are doubtful; see the notes after them.", "structure": {"origin_choice": 2, "cell": {"a": 10.625}, "sites": [["Bi", "16c", 0, 0, 0], ["Sn", "16d", 0.5, 0.5, 0.5], ["O", "8a", 0.125, 0.125, 0.125], ["O", "48f", 0.4191, 0.125, 0.125]], "relaxed_in": "r²SCAN", "starting_structure": "a calculated one from the Materials Project"}, "values": {"net_doping_per_cm3": [1e+18, 1e+19, 1e+20, 1e+21], "seebeck_coefficient_microvolt_per_K": {"300 K": [-393, -204, -61, -62], "600 K": [-500, -306, -145, -98], "900 K": [-609, -414, -237, -134]}, "seebeck_coefficient_with_scattering_by_density_of_states_microvolt_per_K": {"300 K": [-341, -158, -28, 120], "600 K": [-437, -243, -72, 66], "900 K": [-519, -322, -137, 14]}, "conductivity_over_relaxation_time_1e18_per_ohm_m_s": {"300 K": [0.059, 0.58, 5.2, 15], "600 K": [0.047, 0.46, 3.6, 13], "900 K": [0.027, 0.26, 2.3, 12]}, "fermi_level_above_the_conduction_band_bottom_eV": {"300 K": [-0.05, 0.02, 0.15, 0.32], "600 K": [-0.17, -0.05, 0.1, 0.28], "900 K": [-0.35, -0.17, 0.02, 0.23]}, "conductivity_mass_in_electron_masses": {"300 K": [0.48, 0.49, 0.54, 1.9], "600 K": [0.6, 0.61, 0.77, 2.1], "900 K": [1.0, 1.1, 1.2, 2.4]}, "seebeck_mass_in_electron_masses": {"300 K": [0.46, 0.46, 0.45, 2.1], "600 K": [0.53, 0.54, 0.63, 1.8], "900 K": [0.82, 0.83, 0.94, 1.7]}, "highest_power_factor_over_relaxation_time_1e10_W_per_m_K2_s": {"300 K": 5.8, "600 K": 13, "900 K": 21}, "doping_at_that_power_factor_per_cm3": {"300 K": 1e+21, "600 K": 1e+21, "900 K": 1e+21}, "seebeck_coefficient_at_that_power_factor_microvolt_per_K": {"300 K": -62, "600 K": -98, "900 K": -134}, "with_a_coefficient_of_at_least_100_microvolt_per_K": {"highest_power_factor_over_relaxation_time_1e10_W_per_m_K2_s": {"300 K": 2.8, "600 K": 12}, "doping_at_that_power_factor_per_cm3": {"300 K": 3e+19, "600 K": 7e+20}, "seebeck_coefficient_at_that_power_factor_microvolt_per_K": {"300 K": -129, "600 K": -100}}, "gap_of_these_bands_eV": 3.36}, "ground_state": {"method": "r²SCAN", "program": "dft", "energy_above_hull_meV_per_atom": 22, "magnetic_order": "none"}, "notes_on_the_results": {"notes": ["The bands are r²SCAN's, corrected by a fit to HSE06's own levels at 33 k-points. Near the edges the fit misses a point that is left out of it by about 7 meV, on average.", "The bands have a gap of 3.36 eV, against a gap of 2.69 eV in r²SCAN with spin–orbit coupling.", "Within 0.3 eV of their bottom, the conduction bands have minima at Γ (one valley) and at a point near k = (0.78, 0, 0) (6 valleys, 0.29 eV higher). Here k is in the reciprocal axes of the conventional cell. Valleys with a barrier of under 15 meV between them count as one.", "The highest power factor is sought among the dopings of 10¹⁷ to 10²¹ per cm³ that give the coefficient the carriers' own sign, and leave the Fermi level within 0.5 eV of the gap. At 300, 600 and 900 K it is still rising at one of those limits. At 300 and 600 K its coefficient is under 100 μV/K in size, so the carriers' own conduction of heat would leave a poor thermoelectric.", "The remaining notes are on the crystal's structure and ground state.", "The crystal lies 22 meV per atom above another structure of this formula, one from OQMD in space group Cc.", "Without spin–orbit coupling, a wide gap in r²SCAN of an oxide of Bi is typically within about 10% of the measured edge of absorption."], "on_the_method": {"known_error": "In our only tests with gaps over 1 eV in r²SCAN, on three oxides and TiCoSb, whose gaps reach 2.2 eV, it fell short of all 14 measured coefficients, typically by a third."}}, "run_times": {"this_property": ["r²SCAN+SOC single point with band energies, 4 runs (22 atoms, 3×3×3 k-mesh): from 7 s (bands at 3 k-points) to 40 s (bands at 67 k-points) on 16 vCPUs (AMD EPYC), summing to 69 s.", "Gaussian-process model of a hybrid's correction to the bands, 3 runs: 2 s each on 4 vCPUs (AMD EPYC), summing to 6 s.", "HSE06+SOC single point with band energies, 4 runs (22 atoms, 16 k-points, light settings): from 80 s (bands at 6 k-points) to 2.0 min (bands at 9 k-points) on 32 vCPUs (AMD EPYC), summing to 6.9 min.", "BoltzTraP2, band interpolation and Boltzmann transport (22 atoms, 13 bands, 49 irreducible k-points): 6 s on 4 vCPUs (AMD EPYC).", "BoltzTraP2, band interpolation and search for valleys (22 atoms, 13 bands, 49 irreducible k-points): 3 s on 4 vCPUs (AMD EPYC).", "Together these used 4.0 vCPU-hours."]}}